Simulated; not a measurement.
{"film": "amorphous In–Ga–Zn oxide (In:Ga:Zn = 1:3:6)", "defect": "one added F", "series": "Added F atoms in amorphous In–Ga–Zn oxide (In:Ga:Zn = 1:3:6), from site to site", "method": "Plane-wave PAW DFT in our DFT code, at the one k-point (¼, ¼, ¼) and at the film's own fixed lattice. r²SCAN found the structures, with the middle of a smooth cutoff at 330 eV in the searches and then at 540 eV. HSE06, DD-PBE0 and HISS are single points at those structures, at 510 eV. DD-PBE0 has 1/ε∞ = 0.288 of exact exchange, by the film's calculated ε∞, and HISS is a double range-separated hybrid. An even number of electrons was relaxed without spin, and then tested for a lower magnetic state in r²SCAN, but not in the hybrids. \"HSE06, relaxed\" is no single point, but has each structure converged again in HSE06. At each charge DFT relaxed starting structures about the site. Where a first round of those gave a form of the wanted sort, with an even number of electrons, a learned potential proposed more. The lowest form of that sort was taken, which needn't be the lowest in the cell. Where hops were searched, it then settled, step by step, into any lower minimum that it reaches with its charge kept, either over less than 0.2 eV or, if that minimum is no hop away, by a way no higher than its lowest hop. The film wasn't annealed about it. Only the ion F⁻ was searched, between the film's atoms or in the place of an O that it pushes out. The first starts lay within about 3.5 Å of the chosen O, and were followed wherever they relaxed to. A formation energy has the Fermi level at the same method's conduction edge, counts F from ½F₂ at rest, and has Kumagai and Oba's correction for a charge's images. The edges are from a 2×2×2 mesh through Γ. Electrons that spread over more than a quarter of the atoms are the band's, and give no value. Atoms' charges and spins, lengths and harmonic wavenumbers are r²SCAN's, the last with all but the defect's own atoms held. A free energy adds the ideal gases, those atoms' modes and an O₂'s spin states, less the chosen O's three modes for each O of the film that those atoms include or replace, and no other change in the film's vibrations or edges. To see whether the glass itself had relaxed, each of r²SCAN's forms was undone and relaxed, which can miss a gain. A form one hop away wasn't, and may include one. It's the end of a hop that was recorded, and others may end lower. In, Ga and Zn count as bonded to O, F or N within 2.65, 2.35 and 2.5 Å, and to Cl within 0.35 more. Two anions are bonded within 2.1 Å, or 2.3 with Cl. A metal's count of O leaves out an added O₂. Its bond to O is broken or made if it passes that length by 0.15 Å on both sides. Coordinates are in Å from the middle of the defect's anions, or from the O that has most of a lone hole, as are a form's distances to the chosen site and to other forms. The film's change leaves out any atom that is added or taken out, with its bonds.", "film's_making": "The film is modelled by 8 cubic, periodic and stoichiometric cells of 154 atoms, with no surface and no hydrogen of their own. A learned potential cooled each from a melt, at 10 K/ps from 1,900 to 700 K, at no pressure. r²SCAN relaxed the cells to zero pressure, though a cube keeps a shear stress of about 1 GPa, and aged them: it put a vacancy (neutral, and +2) or a proton at each O, or a hydride beside each metal atom, relaxed, undid that and relaxed again, and kept any form that was over 0.04 eV lower with no O–O or metal–metal bond. A wider search can still find lower ones. A sputtered or ALD film isn't made so, and its structure may differ.", "known_errors": "At 30 sites of ten such defects in three compositions, r²SCAN's search was repeated with up to twice the starts and other random shakes. Of their 55 forms, 51 kept their energy within 0.05 eV. The other four differed by 0.3 to 0.5 eV (20 to 35% of r²SCAN's mean gap), two each way, so a search can miss a lower form. In cells four times as large, relaxed again in r²SCAN at the lower cutoff and with no new search, 55 formation energies moved by 0.13 eV, and 39 levels by 0.12 (root mean squares; both about 9% of that gap). Those of charged added O, of two holes and of two trapped electrons moved by up to 0.5. At the same structures, 16 r²SCAN levels differed in VASP by 0.04 eV, and 47 formation energies by 0.08 (root mean squares; 3 and 6% of that gap).", "lab_check": "No energy or level of this defect in an amorphous film was compared with a measurement, so those and their trends with composition are unchecked. In crystals, the enthalpies of making ZnF₂ and GaF₃ from their metals' oxides and F₂, with O₂ given off, were compared with measured ones, at 298 K and with r²SCAN's harmonic modes. HSE06's were 2.5% off (0.05 eV for each F; a root mean square), within our bar of 0.2 eV, r²SCAN's and DD-PBE0's 3%, and HISS's 6%. HSE06's gap of amorphous InGaZnO₄ is 21% under measured ones, and DD-PBE0's and HISS's are 8 to 9% over.", "cell": {"atoms": "In7 Ga21 Zn42 O84", "side_Å": 12.36, "film's_density_g/cm³": 5.44}, "site": "cell 5, site 106, an O that was chosen at random, apart from its cell's others", "cell's_gap_eV": {"r²SCAN": 1.35, "HSE06": 2.53, "DD-PBE0": 3.6, "HISS": 3.42, "HSE06, relaxed": 2.58}, "calculated_static_permittivity_in_the_correction": 11.7, "charges": [{"charge": "−1", "starting_structures": "45", "it_is": "a fluoride ion", "its_anions": [{"atom": "F", "its_metals_(and_how_many_O_each_has)": "In at 2.11 Å (5 O), Zn at 2.16 Å (4 O), Zn at 2.26 Å (4 O)", "Bader_charge_e": -0.81}], "from_the_chosen_site_Å": 2.92, "film's_change": {"furthest_move": "Zn by 1.59 Å", "move_over_0.5_Å": "1 Zn", "bonds_broken": "2 Zn–O", "bonds_made": "1 Zn–O"}, "atoms_within_3.5_Å_xyz": "F 0.00 0.00 0.00; In 1.44 1.52 -0.33; Zn -1.93 -0.17 -0.94; Zn 1.40 -1.42 1.06; O -2.41 -0.57 0.90; O 2.69 -0.17 0.07; O -0.87 -1.61 -1.99; O 0.14 -1.02 2.52; O 1.00 0.99 -2.38; Ga 0.60 -0.77 -2.69; O -2.04 1.80 -0.94; Zn -1.57 2.34 0.85; O 1.72 1.48 1.91; Zn -1.41 -2.12 1.58; Zn 0.18 0.85 2.98; O 0.14 3.13 0.11; O 0.44 -3.07 0.62; O 1.84 -1.98 -2.04; Zn 0.22 -3.19 -1.32", "its_own_atoms'_wavenumbers_cm⁻¹": [418, 263, 176], "formation_energy_eV": {"r²SCAN": -3.24, "HSE06": -3.27, "DD-PBE0": -3.8, "HISS": -4.02, "HSE06, relaxed": -3.29}, "of_which_the_images'_correction_in_r²SCAN_eV": 0.14, "to_add_for_a_free_energy_eV": {"against": "1 bar of F₂", "100 °C": 0.32, "250 °C": 0.44}}], "repeats": [{"method": "r²SCAN in VASP 6.6.1, with its usual PAW potentials (In_d, Ga_d, Zn, O and F), at 600 eV and at the same k-point and structures. Where a filled level lies within 0.5 eV of the conduction edge, the lower of a singlet and a triplet is taken. A charged cell's PBEsol start warns of BRMIX, as it begins from neutral atoms. The gases, the alignment, the gap and the edge are VASP's own, the last two from a run at Γ alone.", "cell's_gap_eV": 1.32, "formation_energy_by_charge_eV": {"−1": -3.2}}], "note_on_the_runs": "A run of rough relaxations has up to four, with the time of all and the steps of the longest.", "run_times": ["rough r²SCAN relaxations of a search, in our DFT code, 14 runs (154 to 155 atoms): 81 to 978 s each on 4 vCPUs (AMD EPYC, Intel Xeon).", "relaxations with a learned potential, and not DFT (155 atoms): 9 s on one shared H100.", "r²SCAN relaxation and single point, in our DFT code, 2 runs (154 to 155 atoms): 126 to 128 s each on 8 vCPUs (AMD EPYC).", "single points in HSE06, DD-PBE0, HISS, with the search for lower states, in our DFT code (155 atoms): 40 s on one H100.", "HSE06 relaxation and single point, in our DFT code (155 atoms): 26 s on one H100.", "r²SCAN force constants by finite differences, in our DFT code, 2 runs (154 to 155 atoms): 139 to 259 s each on 8 vCPUs (AMD EPYC).", "the molecule F₂ in each method, with its modes, in our DFT code (2 atoms): 238 s on 8 vCPUs (AMD EPYC 9755).", "r²SCAN relaxation and single point, in our DFT code (154 atoms): 11 s on one H200.", "single points in HSE06, DD-PBE0, HISS, with the search for lower states, in our DFT code (154 atoms): 50 s on one H200.", "HSE06 relaxation and single point, in our DFT code (154 atoms): 19 s on one H200.", "single points in r²SCAN, HSE06, DD-PBE0, HISS, with the search for lower states, in our DFT code (154 atoms): 94 s on one H200.", "single points in HSE06, with the search for lower states, in our DFT code (154 atoms): 34 s on one H200."]}